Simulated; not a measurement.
{"formula": "MgMnSe2", "space_group": "Pna2_1", "property": "spontaneous polarisation and its reversal", "method": {"name": "r²SCAN+rVV10, by the Berry phase along a path from a relaxed non-polar structure, at 0 K", "program": "The DFT code, with our own scripts for that structure, the path, the branch and the barrier", "known_error": "In our tests on 22 ferroelectric phases, the polarisation at 0 K was typically 28% from the one measured at finite temperature and usually too high, by half or more in all five with barriers under 5 meV per atom. At worst it was 6.6 times the measured one in SrBi₂Ta₂O₉ and 3.5 times in Sn₂P₂S₆, or 1.9 and 2.3 times other published values, which we took up only after seeing those misses. No measurement tests the barrier or the field."}, "notes": ["The polarisation is the change from the reference, a non-polar structure halfway to the reversed crystal, on the one branch that the Berry phase follows over 7 points of a path from there to the crystal, which are interpolated and not relaxed. It is the charge that this route carries, and one that moves other atoms, or turns whole molecules, can give another size or the opposite sign.", "The reference was relaxed with its symmetry held, and is given with its own axes, origin and order of sites.", "The shifts of the crystal's sites run from the reference to the crystal, and are measured from the mean of the Se atoms.", "The ideal field comes from the path's steepest slope of the energy against the polarisation, with the whole crystal turning over at once. Real crystals switch at far lower fields, by moving the walls between domains, if they don't break down first.", "Of six far references that were found, DFT was given only the two that a learned potential, PET-OMat, chose after relaxing each itself. No value here is the potential's.", "References were sought only in the crystal's primitive cell. An antipolar order that needs a larger cell wasn't tried, and could lie far lower, even below the crystal.", "The remaining notes are on the crystal's structure and ground state.", "Without a U, the gap in r²SCAN+rVV10 of a compound with moments on an open d shell can be several times too narrow.", "r²SCAN+rVV10 can choose the wrong magnetic order, or give one to a crystal that really has none."], "caution": "Some of these results are doubtful; see the notes after them.", "values": {"spontaneous_polarisation_μC_per_cm2": 52.3, "switching_barrier_upper_bound_meV_per_atom": 53.9, "polar_well_depth_upper_bound_meV_per_atom": 4.1, "ideal_switching_field_upper_bound_MV_per_cm": 22.9, "its_components_along_the_axes_μC_per_cm2": {"c": -52.3}, "quanta_between_branches_μC_per_cm2": {"c": 26.7}, "shifts_along_the_polarisation_Å": {"Mg": 0.83, "Mn": 0.84, "Se1": -0.02, "Se2": 0.02}, "reference_band_gap_eV": 1.71, "reference_energy_above_the_crystal_meV_per_atom": 50.8, "reference_structure": {"space_group": "Pnma", "cell": {"a": 7.733, "b": 5.568, "c": 8.888}, "sites": [["Mg", "4c", 0.0834, 0.25, 0.1242], ["Mn", "4c", 0.0816, 0.25, 0.6245], ["Se", "4c", 0.4133, 0.25, 0.627], ["Se", "4c", 0.4169, 0.25, 0.1243]]}}, "structure": {"cell": {"a": 7.206, "b": 8.333, "c": 6.767}, "sites": [["Mg", "4a", 0.0847, 0.1244, 0], ["Mn", "4a", 0.082, 0.6255, -0.001], ["Se", "4a", 0.0801, 0.6227, 0.6258], ["Se", "4a", 0.0864, 0.1274, 0.6199]], "relaxed_in": "r²SCAN+rVV10", "starting_structure": "a guess, made by putting other elements into another crystal's structure, and relaxing or resizing it with learned potentials"}, "ground_state": {"method": "r²SCAN+rVV10", "program": "dft", "energy_above_hull_meV_per_atom": 28, "magnetic_order": "antiferromagnetic"}, "notes_on_the_results": {"notes": ["Those differ slightly, which adds to the error of any difference between the runs, and can by itself fail a check.", "The path has a hump, 69% of the way from the crystal to the reference. It may be far smaller or absent on a better path, and another route could be easier. Without the hump, the barrier would be the reference's own height.", "The path has a gap at every point that was calculated.", "The search went on to far references, which take a large shear, or a shift of over 1.2 Å for some atom or 0.56 Å as a root mean square. Their paths' values are printed only for comparison, since a real crystal may well not switch by so long a route.", "A far one, in space group I4_1/amd, lies 4.1 meV per atom above the crystal, which is lower than any near one, and so sets the depth of the polar well. Its unrelaxed path's barrier is 114 meV per atom, and it carries 52.3 μC/cm².", "A far one, in space group P2/c, lies 178 meV per atom above the crystal. Its unrelaxed path's barrier is 239 meV per atom, and it carries 1.1 μC/cm²."]}, "run_times": {"this_property": ["r²SCAN+rVV10 relaxation, 8 runs (16 atoms, spin-polarised): from 14 s (24 k-points, 2 steps) to 49 s (24 k-points, 13 steps) on 16 vCPUs (Intel Xeon), summing to 4.2 min.", "r²SCAN+rVV10 single point, 2 runs (16 atoms, 120 k-points, spin-polarised): 24 to 25 s each on 16 vCPUs (Intel Xeon).", "r²SCAN+rVV10 single point (8 atoms, 245 k-points, spin-polarised): 41 s on 4 vCPUs (Intel Xeon).", "r²SCAN+rVV10 single point with band energies, 8 runs (spin-polarised): from 15 s (8 atoms, 245 k-points, bands at 23 k-points) to 50 s (16 atoms, 120 k-points, bands at 32 k-points) on 16 vCPUs (Intel Xeon), summing to 4.7 min.", "r²SCAN+rVV10 single point with Berry-phase polarisation, 28 runs (16 atoms, spin-polarised): from 17 s (75 k-points) to 85 s (4×4×4 k-mesh) on 16 vCPUs (Intel Xeon), summing to 16 min.", "The learned potential PET-OMat, screening of polarisation-switching paths (16 atoms, 6 paths): 56 s on 4 vCPUs (AMD EPYC).", "r²SCAN+rVV10 single point with Berry-phase polarisation (16 atoms, 75 k-points, spin-polarised): 1.8 min on 16 vCPUs (Intel Xeon).", "Together these used 7.4 vCPU-hours."]}}